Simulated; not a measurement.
{"formula": "Cu3VTe3Se", "space_group": "R3m", "property": "phonon spectrum", "method": {"name": "harmonic phonons by finite displacements in r²SCAN", "program": "The DFT code for the forces and phonopy 4.13 for the interpolation, with our own scripts for the force constants and sums", "known_error": "In our tests of r²SCAN on insulators without moments, the highest optical frequency at Γ, without any longitudinal shift, was typically 1.3% from the measured one (91 crystals) and the entropy at 298 K 1.2% (62), with nine in ten within about 6 and 4%, but one soft polar mode was 30% too low."}, "notes": ["The force constants are from frozen waves at 4 distinct wavevectors, on a superlattice that is at least 11 Å across.", "The LO–TO splitting is from Born charges and ε∞ found by perturbation theory with r²SCAN.", "The optical frequencies at Γ are without the shift of the longitudinal modes.", "The sums over the modes are given whether or not the crystal survives to each temperature, and leave out anharmonicity and thermal expansion.", "An instability between the calculated wavevectors could be missed, as could a weak one to a uniform strain.", "The Debye temperature is that of a Debye spectrum with the same mean frequency, and can lie far from the usual one, which rests on the sound waves.", "The dispersion's lines are in the reciprocal axes of the conventional cell, and run from Γ up to the wave that doubles the primitive cell. A point with * is interpolated, which is least sure for the lowest branches, and can make a real mode imaginary. At ζ = 0 the longitudinal modes have their shift for that direction.", "Wavevectors q are in the reciprocal axes of the conventional cell.", "The values leave out spin–orbit coupling.", "The remaining notes are on the crystal's structure and ground state.", "r²SCAN puts Cu's and Ag's filled d levels too high, so such a compound's gap is typically 0.6 to 1.1 eV too narrow, and can close."], "structure": {"cell": {"a": 8.174, "c": 10.265}, "sites": [["Cu", "9b", 0.1638, 0.8362, 0], ["V", "3a", 0, 0, 0.1662], ["Te", "9b", 0.1704, 0.8296, 0.2496], ["Se", "3a", 0, 0, 0.9379]], "relaxed_in": "r²SCAN", "starting_structure": "a calculated one from the Materials Project"}, "values": {"has_imaginary_modes": false, "highest_frequency_cm-1": 337, "optical_frequencies_at_gamma_cm-1": [64, 68, 68, 104, 104, 111, 151, 151, 159, 159, 159, 179, 180, 180, 180, 183, 200, 200, 299, 299, 329], "highest_longitudinal_frequency_at_gamma_cm-1": 331, "frequencies_at_zone_boundary_cm-1": {"q = (1/2, 0, 1/2)": [36, 37, 61, 66, 67, 75, 103, 104, 108, 136, 146, 156, 156, 168, 174, 179, 180, 182, 187, 200, 202, 298, 301, 330], "q = (0, 1/2, 1)": [38, 59, 61, 65, 74, 76, 82, 109, 115, 136, 138, 157, 161, 169, 173, 178, 180, 183, 191, 199, 202, 300, 304, 332], "q = (0, 0, 3/2)": [40, 43, 43, 74, 74, 80, 80, 82, 136, 145, 145, 149, 167, 171, 171, 178, 178, 185, 197, 200, 200, 308, 308, 337]}, "dispersion_cm-1": {"(ζ, 0, 0)": {"ζ = 0": [0, 0, 0, 64, 68, 69, 104, 107, 111, 151, 151, 159, 159, 159, 179, 180, 180, 180, 183, 200, 200, 299, 300, 329], "ζ = 3/8*": [30, 31, 51, 63, 70, 70, 102, 107, 111, 139, 144, 157, 161, 165, 176, 179, 179, 182, 185, 200, 202, 300, 300, 330], "ζ = 3/4*": [46, 49, 51, 63, 70, 77, 93, 95, 123, 139, 142, 155, 165, 167, 173, 179, 179, 183, 192, 200, 201, 303, 304, 333], "ζ = 9/8*": [43, 48, 50, 67, 69, 77, 89, 95, 126, 141, 142, 155, 167, 169, 171, 179, 179, 183, 195, 200, 201, 304, 305, 334], "ζ = 3/2": [38, 59, 61, 65, 74, 76, 82, 109, 115, 136, 138, 157, 161, 169, 173, 178, 180, 183, 191, 199, 202, 300, 304, 332]}, "(ζ, ζ, 0)": {"ζ = 0": [0, 0, 0, 64, 68, 69, 104, 107, 111, 151, 151, 159, 159, 159, 179, 180, 180, 180, 183, 200, 200, 299, 300, 329], "ζ = 1/6*": [23, 25, 41, 65, 68, 70, 103, 108, 110, 142, 146, 158, 161, 164, 177, 179, 180, 181, 184, 200, 201, 299, 300, 329], "ζ = 1/4*": [34, 37, 55, 63, 68, 72, 101, 107, 111, 138, 143, 157, 161, 166, 176, 179, 179, 182, 186, 200, 202, 299, 301, 330], "ζ = 1/3*": [41, 47, 60, 62, 69, 74, 95, 107, 113, 136, 140, 157, 161, 167, 174, 178, 180, 183, 188, 200, 202, 300, 302, 331], "ζ = 1/2": [38, 59, 61, 65, 74, 76, 82, 109, 115, 136, 138, 157, 161, 169, 173, 178, 180, 183, 191, 199, 202, 300, 304, 332]}, "(0, 0, ζ)": {"ζ = 0": [0, 0, 0, 64, 68, 68, 104, 104, 115, 151, 151, 159, 159, 159, 179, 180, 180, 180, 183, 200, 200, 299, 299, 331], "ζ = 3/8*": [23, 23, 39, 62, 69, 69, 103, 103, 117, 145, 145, 159, 163, 163, 175, 180, 180, 180, 188, 200, 200, 300, 300, 331], "ζ = 3/4*": [40, 40, 55, 67, 69, 69, 98, 98, 121, 141, 141, 157, 168, 168, 171, 179, 179, 181, 194, 200, 200, 303, 303, 332], "ζ = 9/8*": [45, 45, 45, 69, 69, 80, 88, 88, 130, 143, 143, 153, 167, 170, 170, 179, 179, 184, 196, 200, 200, 306, 306, 335], "ζ = 3/2": [40, 43, 43, 74, 74, 80, 80, 82, 136, 145, 145, 149, 167, 171, 171, 178, 178, 185, 197, 200, 200, 308, 308, 337]}}, "density_of_states": {"bin_width_cm-1": 20, "percent_of_modes": [0, 3, 9, 13, 4, 7, 5, 9, 19, 12, 6, 0, 0, 0, 2, 6, 4]}, "mean_frequency_cm-1": 153, "mean_frequency_by_element_cm-1": {"Cu": 143, "V": 269, "Te": 121, "Se": 162}, "debye_temperature_of_the_mean_frequency_K": 293, "widest_gap_cm-1": 96, "branch_groups": [{"branches": 21, "range_cm-1": [0, 202], "kinetic_energy_percent": {"Cu": 43, "Te": 41, "Se": 13}}, {"branches": 2, "range_cm-1": [298, 308], "kinetic_energy_percent": {"V": 82, "Te": 15}}, {"branches": 1, "range_cm-1": [329, 337], "kinetic_energy_percent": {"V": 72, "Se": 24}}], "zero_point_energy_meV_per_atom": 28.4, "vibrational_free_energy_meV_per_atom": {"50 K": 27, "100 K": 22, "200 K": 0, "298 K": -33, "600 K": -179, "1000 K": -432}, "vibrational_entropy_J_per_K_mol_atoms": {"50 K": 5.3, "100 K": 14.2, "200 K": 28.0, "298 K": 37.2, "600 K": 54.1, "1000 K": 66.7}, "isochoric_heat_capacity_J_per_K_mol_atoms": {"50 K": 8.8, "100 K": 16.8, "200 K": 22.2, "298 K": 23.6, "600 K": 24.6, "1000 K": 24.8}, "isochoric_specific_heat_at_298_K_J_per_g_K": 0.268, "mean_on_site_force_constant_N_per_m": {"Cu": 87, "V": 238, "Te": 139, "Se": 148}, "rms_displacement_along_one_axis_at_298_K_Å": {"Cu": 0.119, "V": 0.089, "Te": 0.104, "Se": 0.104}, "rms_displacement_along_one_axis_at_0_K_Å": {"Cu": 0.049, "V": 0.041, "Te": 0.039, "Se": 0.043}, "rms_displacement_by_axis_at_298_K_Å": {"Cu": {"c": 0.121, "perpendicular to c": 0.118}, "V": {"c": 0.092, "perpendicular to c": 0.088}, "Te": {"c": 0.108, "perpendicular to c": 0.102}, "Se": {"c": 0.1, "perpendicular to c": 0.106}}}, "ground_state": {"method": "r²SCAN", "program": "dft", "energy_above_hull_meV_per_atom": 2, "magnetic_order": "none"}, "notes_on_the_results": {"notes": ["The zone's boundary is listed only where a wave doubles the cell. The softest mode there has 58% of its kinetic energy on Te and 28% on Cu."]}, "run_times": {"this_property": ["r²SCAN single point (8 atoms, 256 k-points): 23 s on 4 vCPUs (AMD EPYC).", "r²SCAN single point, 46 runs: from 15 s (8 atoms, 256 k-points) to 53 s (16 atoms, 128 k-points) on 16 vCPUs (AMD EPYC), summing to 28 min.", "r²SCAN DFPT permittivity and Born charges with their ground state (8 atoms, 108 k-points, 256-point k-mesh for the density and further k-points of its own for the field's response): 37 s on 16 vCPUs (AMD EPYC).", "phonopy, phonon spectrum and thermal properties from given force constants (8 atoms): 2 s on 4 vCPUs (AMD EPYC).", "phonopy, phonon density of states from given force constants (8 atoms): 2 s on 4 vCPUs (AMD EPYC).", "phonopy, phonon dispersion from given force constants (8 atoms): 2 s on 4 vCPUs (AMD EPYC).", "Together these used 7.5 vCPU-hours."]}}